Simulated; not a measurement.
{"formula": "MnPd4Ag3", "space_group": "I4/mmm", "property": "plasma frequency and Fermi velocity", "method": {"name": "r²SCAN", "program": "The DFT code and BoltzTraP2 26.3.1", "known_error": "In our tests on 28 metals, its plasma frequencies missed the measured ones by 13% in the median and were mostly too high, most of all in the magnets Fe and FeSn, at 1.7 and 2.6 times the measured."}, "notes": ["BoltzTraP2 interpolated the bands from 2669 irreducible k-points. The sums over the Fermi surface are at 300 K, without spin–orbit coupling. The plasma frequency is Drude's, unscreened. All electrons are taken to have one mean free path λ, which isn't calculated. Correlations that make electrons heavier are left out.", "These are the figures of the magnetic order that is given, and can change much with that order.", "The remaining notes are on the crystal's structure and ground state.", "r²SCAN can give a metal moments that are too large, or that the real one lacks, and can choose the wrong order."], "values": {"plasma_frequency_eV": 5.72, "rms_fermi_velocity_1e5_m_per_s": 8.25, "resistivity_times_mean_free_path_1e-16_ohm_m2": 13.9, "lowest_plasma_frequency_eV": 5.69, "highest_plasma_frequency_eV": 5.77, "resistivity_times_mean_free_path_along_best_axis_1e-16_ohm_m2": 13.5, "resistivity_times_mean_free_path_along_worst_axis_1e-16_ohm_m2": 14.9, "spin_polarisation_of_current_percent": 40}, "structure": {"cell": {"a": 4.093, "c": 15.056}, "sites": [["Mn", "2a", 0, 0, 0], ["Pd", "8g", 0, 0.5, 0.1208], ["Ag", "2b", 0, 0, 0.5], ["Ag", "4e", 0, 0, 0.2503]], "relaxed_in": "r²SCAN", "starting_structure": "a calculated one from the Alexandria database"}, "ground_state": {"method": "r²SCAN", "program": "dft", "energy_above_hull_meV_per_atom": 29, "magnetic_order": "ferromagnetic"}, "notes_on_the_results": {"notes": ["The plasma frequency is 5.69 eV in the ab plane and 5.77 along c, with a root mean square of 5.72.", "The resistivity times λ is 13.5 × 10⁻¹⁶ Ω m² in the ab plane and 14.9 along c, with a harmonic mean of 13.9.", "The mean plasma frequency is 4.79 eV for the majority spin and 3.12 eV for the minority spin, which add in squares. In these sums the two spins have 0.15 and 0.14 states per eV and atom, with root-mean-square velocities of 9.73 and 6.40 × 10⁵ m/s. With one relaxation time, the current's spin polarisation is 40%, in favour of the majority spin."]}, "run_times": {"this_property": ["r²SCAN single point with band energies, 16 runs (8 atoms, 800 k-points, spin-polarised): from 14 s (bands at 65 k-points) to 36 s (bands at 320 k-points) on 16 vCPUs (AMD EPYC), summing to 6.7 min.", "BoltzTraP2, band interpolation and Boltzmann transport, 5 runs (8 atoms, 10 bands): from 22 s (387 irreducible k-points) to 78 s (2,669 irreducible k-points) on 4 vCPUs (Intel Xeon), summing to 3.3 min.", "Together these used 2.0 vCPU-hours."]}}